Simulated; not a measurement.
{"formula": "SrLaAlO4", "space_group": "I4mm", "property": "electric field gradients and quadrupole couplings", "method": {"name": "r²SCAN", "program": "dft", "known_error": "In our tests on 74 crystals, 83 quadrupole couplings of various elements lay typically 10% from the measured ones, and within 25% four times in five, though small ones can be far off."}, "notes": ["The gradients are for atoms at rest. Vzz is the tensor's principal value of largest size. A coupling is the size of eQVzz/h, for the isotope's tabulated quadrupole moment Q (Stone, IAEA, INDC(NDS)-0833, 2021). A site's number counts its element's sites in the structure's order.", "The remaining notes are on the crystal's structure and ground state.", "The gap in r²SCAN is typically 20 to 30% too narrow, by our tests."], "values": {"sites": {"Sr": {"Vzz_1e21_V_per_m2": -2.96, "asymmetry": 0.0, "isotope": "87Sr", "quadrupole_coupling_size_MHz": 21.9, "highest_NQR_line_MHz": 3.64}, "La": {"Vzz_1e21_V_per_m2": -10.0, "asymmetry": 0.0, "isotope": "139La", "quadrupole_coupling_size_MHz": 50.0, "highest_NQR_line_MHz": 10.7}, "Al": {"Vzz_1e21_V_per_m2": 1.3, "asymmetry": 0.0, "Vzz_axis": "along c (towards a neighbouring O)", "isotope": "27Al", "quadrupole_coupling_size_MHz": 4.62, "highest_NQR_line_MHz": 1.39}, "O1": {"Vzz_1e21_V_per_m2": 1.44, "asymmetry": 0.0, "isotope": "17O", "quadrupole_coupling_size_MHz": 0.892, "highest_NQR_line_MHz": 0.268}, "O2": {"Vzz_1e21_V_per_m2": -0.62, "asymmetry": 0.0, "isotope": "17O", "quadrupole_coupling_size_MHz": 0.383, "highest_NQR_line_MHz": 0.115}, "O3": {"Vzz_1e21_V_per_m2": 3.16, "asymmetry": 0.26, "isotope": "17O", "quadrupole_coupling_size_MHz": 1.96, "highest_NQR_line_MHz": 0.579}}}, "structure": {"cell": {"a": 3.766, "c": 12.512}, "sites": [["Sr", "2a", 0, 0, 0], ["La", "2a", 0, 0, 0.2838], ["Al", "2a", 0, 0, 0.6365], ["O", "2a", 0, 0, 0.4795], ["O", "2a", 0, 0, 0.8028], ["O", "4b", 0, 0.5, 0.1461]], "relaxed_in": "r²SCAN", "starting_structure": "a calculated one from the Materials Project"}, "ground_state": {"method": "r²SCAN", "program": "dft", "energy_above_hull_meV_per_atom": 5, "magnetic_order": "none"}, "notes_on_the_results": {"notes": ["By Löwdin's projections, Al's p orbital along the axis of Vzz holds 0.45 electrons, and the two across it 0.45 each on average. These counts move charge from anions to cations, so they compare only between sites with like neighbours, and to about 0.03 electron. In our tests an imbalance of under 0.2 electron followed the gradient poorly.", "The remaining notes are on the crystal's structure and ground state.", "The crystal lies 5 meV per atom above another structure of this formula, one from our own calculations in space group C2/m."]}, "run_times": {"this_property": ["r²SCAN single point with electric field gradients (7 atoms, 400 k-points): 9 s on 4 vCPUs (AMD EPYC).", "r²SCAN single point (7 atoms, 400 k-points): 9 s on 4 vCPUs (AMD EPYC).", "Together these used 72 vCPU-seconds."]}}